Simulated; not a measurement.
{"material": "amorphous SiO₂/largely crystalline HfO₂ with an oxide layer of 50% Ag and 50% Ge", "family": "dipole layers between amorphous silica and largely crystalline hafnia", "design": {"dopant": "Ag", "codopant": "Ge", "share": 50}, "added_cations_1e14_per_cm2": {"Ag": 3.63, "Ge": 3.63}, "method": "Learned potentials made this structure. NEP89 quenched the two films, and PET-MAD relaxed them, and then, with every mass set to 25 u, melted the middle of the stack at 5000 K, held it at 3200 K for 4.5 ps, cooled it to 1400 K in 9 ps and then to 100 K, and relaxed it. r²SCAN at 500 eV (PAW, Γ point, dipole correction) then relaxed it for up to 12 steps, towards 0.12 eV/Å. Atoms tagged 0 stayed where the potentials put them, and those tagged 2 moved as one body. The undoped stacks' and crystalline oxides' values were calculated beforehand in the DFT code, with the same PAW files. A threshold shift is the vacuum step of a blank, which is the same stack with a layer of HfO₂, less this stack's.", "check_against_measurements": "This method missed its check: for six elements, differences between mean shifts were 0.32 V off, where 0.25 was allowed and predicting no change gives 0.44. That supports a large change's direction, and not its size. The other quantities are unchecked. No measured shift was compared for Ag. No measured shift was compared for Ge.", "limits": "There is no silicon channel, gate metal or fixed charge, and the layer was put at the interface by hand. The potentials have no explicit long-range electrostatics. PET-MAD's energies favour large dipoles more than r²SCAN's do, so it probably exaggerates differences between layers. The slab's free faces can set its gap. The melt's height is fixed by an assumed volume for each oxide, which the added thickness mostly repeats.", "note": "This is one small glass. Its step scatters from glass to glass by 0.6 to 1.2 V, depending on the layer, so only the mean of many is a prediction. A state's shares are as the DFT code divides it among the atoms, and another division would give other shares.", "zero_of_the_shifts": "The blank only adds HfO₂ to HfO₂, which should shift nothing, yet its vacuum step lies 0.26 ± 0.05 V from that of the stack with no layer, for an unknown cause. So the zero of these shifts is unsure by about that much, and those from the blank were mostly more negative than the measured ones.", "threshold_shift_of_all_cells_V": {"mean": -0.768, "standard_error": 0.079, "cells": 123, "mean_from_the_stack_with_no_layer": -0.512}, "r2SCAN": {"vacuum_step_hafnia_less_silica_eV": -2.727, "slab_gap_eV": 0.579, "highest_filled_state_shares": {"Si": 0.06, "O": 0.93, "Hf": 0.0, "Ag": 0.0, "Ge": 0.0}, "lowest_empty_state_shares": {"Si": 0.02, "O": 0.54, "Hf": 0.07, "Ag": 0.26, "Ge": 0.11}, "threshold_shift_V": 1.331, "largest_force_left_eV_per_angstrom": 0.08, "dopants": {"Ag": {"effective_coordination_number": 3.84, "oxygen_bond_angstrom": 2.419, "share_of_its_oxygens_on_Si": 0.41, "share_of_its_oxygens_on_Hf": 0.71}, "Ge": {"effective_coordination_number": 3.97, "oxygen_bond_angstrom": 1.748, "share_of_its_oxygens_on_Si": 0.21, "share_of_its_oxygens_on_Hf": 0.64}}, "Si_O_Si_bridges": 42, "oxygens_on_one_Si": 12, "O_O_bonds": 0}, "structure_from_the_learned_potentials": {"cell_angstrom": [10.5, 10.5, 29.0], "elements": "Si O O Si O O O O O O O O O O Si O O O O Si O Si O Si O O O Si O O Si O Si Si O O O O O Si O O Si Si Si Si Si O O O O O O Si Si O O O Si Si Si Si O O O O O O Si Si O O O O Hf O O Hf Hf O O Hf O O O O O Hf Hf O O Hf Hf O O Hf O O O O O Hf O O O Hf Hf Hf O O Hf O O O Hf O O O O O O O O Hf O Hf Hf Hf Hf O O O O O O O O Hf Hf Hf Hf O O O O Ag Ag Ge Ag O Ge O O Ge O Ge Ag O O O O O", "tags": "100111110011010010000000101011011001100100010100000110010011110011111001221221222221111112221121211121212221121212221122112211212111221212221111111111111111111111", "positions_angstrom": [[5.828, 4.854, 9.844], [6.033, 1.217, 6.421], [3.886, 8.082, 8.737], [3.395, 4.675, 11.751], [1.432, 1.449, 12.318], [0.753, 6.799, 11.992], [0.114, 0.764, 9.259], [6.298, 3.264, 10.097], [4.447, 2.524, 8.148], [1.002, 2.716, 5.384], [3.579, 3.153, 12.364], [8.014, 3.506, 12.192], [8.086, 0.843, 8.107], [1.587, 7.905, 9.912], [3.244, 1.565, 8.677], [6.092, 9.52, 7.953], [2.083, 4.724, 10.866], [9.304, 9.105, 8.156], [6.905, 5.936, 6.15], [1.547, 9.244, 5.988], [5.449, 5.414, 8.4], [9.769, 4.477, 8.617], [0.288, 3.91, 7.517], [2.596, 6.413, 6.111], [2.92, 1.924, 10.197], [10.462, 9.365, 5.709], [8.486, 10.298, 10.423], [6.982, 0.121, 7.123], [7.492, 4.716, 15.138], [4.633, 5.155, 10.871], [2.14, 1.703, 5.999], [0.072, 4.424, 12.506], [6.08, 4.625, 15.957], [4.805, 9.402, 8.924], [7.857, 9.764, 6.055], [8.922, 3.388, 9.525], [3.205, 5.656, 13.012], [8.753, 5.523, 7.927], [1.642, 5.239, 5.513], [2.905, 1.766, 11.773], [5.622, 3.816, 6.249], [9.032, 7.354, 6.092], [8.516, 5.862, 6.363], [8.242, 10.357, 11.976], [4.952, 2.414, 6.597], [0.566, 0.141, 12.817], [9.152, 8.893, 6.521], [4.192, 6.049, 6.092], [2.104, 0.169, 5.447], [2.278, 7.878, 5.406], [9.487, 4.816, 5.502], [0.502, 9.436, 11.736], [9.448, 0.523, 12.908], [5.515, 5.344, 6.764], [2.284, 7.912, 8.488], [5.266, 9.613, 10.501], [2.138, 6.531, 7.666], [2.01, 1.713, 7.635], [9.249, 0.054, 8.98], [1.481, 8.178, 11.484], [0.635, 5.323, 11.281], [7.791, 3.812, 10.591], [3.814, 0.082, 8.515], [1.738, 9.137, 7.592], [10.406, 5.355, 9.855], [7.918, 8.851, 12.46], [7.281, 5.39, 10.402], [3.981, 0.638, 12.325], [5.371, 10.236, 11.982], [0.465, 4.179, 5.927], [3.65, 2.209, 5.65], [1.428, 4.72, 17.569], [7.243, 10.04, 23.549], [1.995, 3.028, 23.567], [7.261, 8.478, 19.461], [1.995, 10.033, 23.554], [4.438, 6.525, 23.616], [1.942, 8.035, 19.475], [5.867, 3.029, 22.075], [9.682, 3.032, 23.613], [7.242, 3.036, 23.543], [0.622, 10.034, 22.083], [9.684, 6.536, 23.606], [8.633, 10.08, 19.505], [8.551, 6.284, 12.98], [9.966, 5.785, 15.43], [3.483, 1.032, 18.288], [4.77, 2.792, 18.358], [8.977, 4.584, 13.657], [1.995, 6.536, 23.565], [4.438, 3.023, 23.61], [0.624, 3.035, 22.092], [2.238, 4.779, 19.47], [5.797, 3.243, 16.654], [10.008, 4.783, 21.797], [4.703, 10.024, 17.605], [2.031, 8.281, 21.603], [1.009, 9.986, 19.859], [6.048, 10.015, 19.964], [3.586, 8.454, 18.302], [7.279, 8.283, 21.598], [8.178, 6.663, 16.585], [10.006, 8.285, 21.791], [0.826, 6.427, 19.963], [2.034, 4.786, 21.61], [8.537, 8.284, 23.18], [3.287, 1.276, 23.188], [7.308, 1.225, 19.468], [3.326, 6.502, 19.794], [7.281, 4.791, 21.594], [1.852, 1.491, 19.498], [4.438, 10.026, 23.613], [6.312, 5.914, 16.993], [9.684, 10.034, 23.606], [8.534, 1.284, 23.177], [7.278, 1.284, 21.591], [10.008, 3.131, 15.995], [3.238, 3.012, 19.722], [10.006, 1.287, 21.793], [4.751, 1.277, 21.791], [6.164, 6.743, 19.864], [4.134, 4.781, 18.179], [4.756, 4.78, 21.8], [3.287, 8.275, 23.189], [6.067, 2.843, 19.865], [4.81, 6.702, 18.424], [8.534, 4.783, 23.18], [3.375, 9.403, 14.068], [5.868, 10.029, 22.08], [0.774, 3.115, 19.952], [8.621, 2.35, 18.439], [4.82, 4.975, 15.003], [2.031, 1.288, 21.603], [4.755, 8.277, 21.798], [7.623, 7.884, 15.077], [7.244, 6.535, 23.559], [2.821, 8.444, 12.321], [0.625, 6.534, 22.088], [5.873, 6.53, 22.086], [3.29, 4.777, 23.193], [10.091, 9.684, 18.121], [5.273, 9.287, 13.27], [6.083, 1.018, 17.886], [3.533, 7.553, 14.917], [5.865, 6.692, 13.075], [8.469, 4.617, 19.753], [1.275, 6.773, 14.443], [4.438, 6.361, 14.014], [5.876, 2.929, 12.815], [9.065, 0.237, 16.575], [7.381, 7.513, 13.378], [4.306, 10.165, 15.721], [6.06, 8.426, 17.804], [9.61, 1.822, 17.115], [8.669, 8.031, 17.943], [10.41, 4.7, 16.811], [7.017, 10.138, 15.56], [0.561, 1.109, 17.88], [9.037, 5.211, 17.751], [1.44, 10.134, 14.104], [6.754, 0.633, 12.187], [0.877, 8.299, 17.799]]}, "structure_after_r2SCAN": {"cell_angstrom": [10.5, 10.5, 29.0], "elements": "Si O O Si O O O O O O O O O O Si O O O O Si O Si O Si O O O Si O O Si O Si Si O O O O O Si O O Si Si Si Si Si O O O O O O Si Si O O O Si Si Si Si O O O O O O Si Si O O O O Hf O O Hf Hf O O Hf O O O O O Hf Hf O O Hf Hf O O Hf O O O O O Hf O O O Hf Hf Hf O O Hf O O O Hf O O O O O O O O Hf O Hf Hf Hf Hf O O O O O O O O Hf Hf Hf Hf O O O O Ag Ag Ge Ag O Ge O O Ge O Ge Ag O O O O O", "tags": "100111110011010010000000101011011001100100010100000110010011110011111001221221222221111112221121211121212221121212221122112211212111221212221111111111111111111111", "positions_angstrom": [[5.799, 4.716, 9.79], [6.033, 1.217, 6.421], [3.886, 8.082, 8.737], [3.322, 4.509, 11.694], [1.361, 1.303, 12.287], [0.725, 6.664, 11.998], [0.055, 0.726, 9.432], [6.292, 3.121, 9.95], [4.447, 2.524, 8.148], [1.002, 2.716, 5.384], [3.478, 3.025, 12.4], [7.959, 3.262, 12.076], [8.086, 0.843, 8.107], [1.551, 7.817, 9.889], [3.244, 1.565, 8.677], [6.092, 9.52, 7.953], [2.01, 4.562, 10.811], [9.304, 9.105, 8.156], [6.905, 5.936, 6.15], [1.547, 9.244, 5.988], [5.449, 5.414, 8.4], [9.769, 4.477, 8.617], [0.288, 3.91, 7.517], [2.596, 6.413, 6.111], [2.927, 1.876, 10.209], [10.462, 9.365, 5.709], [8.333, 10.171, 10.39], [6.982, 0.121, 7.123], [7.352, 4.42, 15.022], [4.584, 4.91, 10.819], [2.14, 1.703, 5.999], [0.025, 4.27, 12.469], [5.913, 4.304, 15.795], [4.805, 9.402, 8.924], [7.857, 9.764, 6.055], [8.942, 3.338, 9.463], [3.126, 5.558, 12.895], [8.753, 5.523, 7.927], [1.642, 5.239, 5.513], [2.832, 1.643, 11.769], [5.622, 3.816, 6.249], [9.032, 7.354, 6.092], [8.516, 5.862, 6.363], [8.167, 10.218, 11.944], [4.952, 2.414, 6.597], [0.469, 0.006, 12.764], [9.152, 8.893, 6.521], [4.192, 6.049, 6.092], [2.104, 0.169, 5.447], [2.278, 7.878, 5.406], [9.487, 4.816, 5.502], [0.391, 9.269, 11.73], [9.364, 0.395, 12.877], [5.515, 5.344, 6.764], [2.284, 7.912, 8.488], [5.234, 9.544, 10.508], [2.138, 6.531, 7.666], [2.01, 1.713, 7.635], [9.24, 0.04, 9.018], [1.404, 8.052, 11.451], [0.592, 5.2, 11.269], [7.762, 3.66, 10.493], [3.814, 0.082, 8.515], [1.738, 9.137, 7.592], [10.354, 5.348, 9.867], [7.879, 8.71, 12.482], [7.229, 5.238, 10.41], [3.906, 0.513, 12.33], [5.3, 10.117, 11.997], [0.465, 4.179, 5.927], [3.65, 2.209, 5.65], [1.254, 4.28, 17.35], [6.968, 9.651, 23.33], [1.72, 2.64, 23.348], [7.013, 8.092, 19.257], [1.72, 9.644, 23.336], [4.163, 6.137, 23.397], [1.679, 7.651, 19.247], [5.592, 2.64, 21.856], [9.407, 2.644, 23.394], [6.967, 2.647, 23.324], [0.347, 9.645, 21.864], [9.409, 6.147, 23.388], [8.363, 9.718, 19.296], [8.464, 6.038, 12.875], [9.832, 5.444, 15.299], [3.248, 0.649, 18.138], [4.524, 2.422, 18.142], [8.882, 4.323, 13.534], [1.719, 6.147, 23.346], [4.163, 2.635, 23.392], [0.349, 2.646, 21.873], [2.004, 4.396, 19.259], [5.544, 2.908, 16.43], [9.732, 4.395, 21.578], [4.506, 9.66, 17.515], [1.756, 7.892, 21.384], [0.727, 9.594, 19.643], [5.771, 9.642, 19.734], [3.345, 8.086, 18.13], [7.004, 7.894, 21.379], [8.008, 6.266, 16.437], [9.73, 7.896, 21.572], [0.563, 6.044, 19.74], [1.759, 4.397, 21.391], [8.262, 7.895, 22.961], [3.012, 0.887, 22.969], [7.075, 0.866, 19.255], [3.065, 6.125, 19.581], [7.006, 4.402, 21.375], [1.599, 1.11, 19.282], [4.162, 9.637, 23.394], [6.152, 5.525, 16.906], [9.409, 9.645, 23.387], [8.259, 0.895, 22.958], [7.002, 0.896, 21.372], [9.795, 2.748, 15.775], [2.987, 2.634, 19.519], [9.731, 0.898, 21.574], [4.476, 0.888, 21.573], [5.885, 6.371, 19.679], [3.891, 4.406, 17.994], [4.481, 4.391, 21.582], [3.011, 7.887, 22.97], [5.812, 2.477, 19.661], [4.562, 6.33, 18.219], [8.259, 4.395, 22.961], [3.247, 9.241, 14.011], [5.593, 9.641, 21.862], [0.513, 2.726, 19.739], [8.387, 1.964, 18.207], [4.701, 4.794, 14.848], [1.756, 0.9, 21.384], [4.479, 7.889, 21.579], [7.514, 7.542, 14.991], [6.969, 6.146, 23.34], [2.758, 8.33, 12.264], [0.35, 6.146, 21.87], [5.598, 6.141, 21.867], [3.014, 4.388, 22.974], [9.829, 9.3, 17.914], [5.185, 9.142, 13.266], [5.858, 0.691, 17.695], [3.462, 7.38, 14.849], [5.776, 6.553, 12.938], [8.148, 4.225, 19.517], [1.171, 6.577, 14.39], [4.368, 6.223, 13.901], [5.798, 2.747, 12.697], [8.818, -0.156, 16.359], [7.33, 7.294, 13.262], [4.182, 9.977, 15.652], [5.834, 8.037, 17.61], [9.377, 1.431, 16.878], [8.461, 7.613, 17.839], [10.224, 4.292, 16.621], [6.718, 9.884, 15.268], [0.323, 0.731, 17.662], [8.882, 4.805, 17.592], [1.333, 9.986, 14.061], [6.686, 0.489, 12.245], [0.637, 7.933, 17.556]]}, "run_times": ["melt and quench of 2 cells with the learned potential PET-MAD, 64 runs (162 atoms): 2,078 to 6,622 s each on 4 vCPUs (AMD EPYC, Intel Xeon).", "r²SCAN relaxation, 127 runs (162 atoms): 109 to 910 s each on 16 vCPUs (AMD EPYC, Intel Xeon).", "HSE06 single point, 3 runs (162 atoms): 580 to 706 s each on 16 vCPUs (AMD EPYC)."]}